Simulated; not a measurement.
{"material": "amorphous Fe₄₆Ni₃₀P₂₄", "nominal_atomic_percent": {"Fe": 46.0, "Ni": 30.0, "P": 24.0}, "how_its_cells_were_made": "The learned potential PET-OMat-S 1.0 cooled 4 melts of about 100 atoms (starting temperature 1500 to 1600 K) at 17 to 18 K/ps, with its pressure corrected to DFT's, to 45% of their starting temperature, and then to 300 K in a few ps. VASP, in r²SCAN at one k-point, with collinear spin from a ferromagnetic start, then relaxed each glass's atoms and volume at 0 K. So fast a quench leaves more disorder than a real glass has, and the composition may really crystallise or unmix.", "cell": "Number 1 of 4. One cell's values scatter about the glass's.", "atoms_in_the_cell": {"Fe": 46, "Ni": 30, "P": 24}, "structure": {"method": "A learned potential's quench, relaxed in r²SCAN by VASP.", "cubic_cell_side_angstrom": 10.474, "positions_angstrom": {"Fe": [[9.13, 3.8, 10.15], [7.36, 9.46, 0.18], [3.91, 6.25, 5.04], [0.08, 0.31, 4.97], [1.73, 4.34, 5.04], [0.68, 0.65, 2.19], [8.97, 10.24, 2.62], [1.9, 6.35, 6.52], [4.03, 3.47, 6.79], [9.14, 8.09, 1.23], [3.04, 9.77, 7.87], [2.77, 5.97, 9.15], [1.35, 0.24, 9.96], [8.15, 6.3, 5.62], [8.37, 7.78, 3.52], [1.71, 5.96, 3.27], [0.55, 10.24, 7.71], [7.25, 3.91, 3.57], [8.1, 10.31, 4.83], [5.36, 1.0, 0.89], [1.27, 8.84, 5.93], [5.03, 2.92, 2.66], [9.55, 0.11, 0.2], [1.36, 4.17, 10.13], [5.19, 4.82, 8.59], [4.55, 8.67, 4.26], [7.49, 1.36, 9.36], [0.13, 6.74, 4.87], [0.71, 2.27, 6.35], [5.87, 5.01, 5.9], [5.74, 10.1, 8.8], [6.56, 9.47, 2.68], [0.41, 8.74, 3.29], [0.3, 5.92, 8.74], [8.4, 5.15, 1.85], [2.48, 1.67, 8.19], [5.03, 2.06, 9.11], [9.73, 4.42, 4.05], [8.18, 5.11, 7.85], [8.91, 2.14, 4.68], [9.21, 2.45, 2.21], [10.16, 4.94, 6.35], [5.73, 2.49, 5.02], [0.37, 4.24, 1.88], [6.4, 6.75, 7.72], [6.96, 3.11, 1.01]], "Ni": [[0.87, 6.71, 0.79], [4.19, 5.6, 2.65], [2.67, 3.68, 2.62], [9.93, 7.55, 7.23], [3.0, 10.28, 1.44], [4.84, 8.99, 0.5], [3.07, 2.08, 4.84], [2.77, 7.97, 2.15], [10.47, 8.47, 9.57], [2.5, 8.41, 10.05], [6.84, 7.27, 1.41], [4.34, 4.02, 0.53], [8.69, 9.9, 8.46], [6.53, 2.96, 7.25], [1.78, 4.13, 7.6], [7.71, 8.54, 6.66], [4.64, 0.57, 3.33], [6.3, 6.36, 3.62], [5.27, 9.06, 6.62], [10.02, 1.69, 8.77], [4.38, 7.87, 8.66], [7.06, 5.55, 10.16], [4.57, 1.01, 6.75], [4.63, 6.49, 0.36], [2.41, 10.14, 4.0], [6.98, 1.41, 3.18], [0.8, 2.46, 3.79], [8.31, 7.54, 9.07], [7.0, 0.59, 6.95], [2.72, 2.11, 0.44]], "P": [[6.1, 7.39, 5.48], [10.07, 6.4, 2.71], [3.67, 0.17, 9.84], [6.98, 3.56, 9.25], [4.16, 6.25, 7.23], [4.06, 4.12, 4.43], [2.78, 1.54, 2.69], [7.97, 3.96, 5.8], [3.3, 3.6, 9.11], [9.14, 0.96, 6.8], [6.24, 7.72, 9.75], [4.92, 7.74, 2.32], [7.64, 0.97, 1.18], [5.87, 0.06, 5.04], [2.3, 0.45, 6.1], [2.61, 5.46, 1.13], [9.28, 6.12, 10.39], [1.55, 8.0, 8.09], [2.41, 7.81, 4.39], [6.08, 5.04, 1.71], [0.33, 2.22, 0.4], [10.22, 3.73, 8.2], [0.97, 9.06, 1.08], [9.52, 8.66, 5.39]]}}, "density": {"method": "The volume that VASP's r²SCAN gave after the learned potential's quench.", "known_error": "Against 31 measured amorphous metals it was 3% high on average, and its root-mean-square error in a change was 9%.", "g_per_cm3": 7.33}}